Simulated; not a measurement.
{"material": "amorphous SiO₂/largely crystalline HfO₂ with an oxide layer of 75% Ge and 25% Mg", "family": "dipole layers between amorphous silica and largely crystalline hafnia", "design": {"dopant": "Mg", "codopant": "Ge", "share": 75}, "added_cations_1e14_per_cm2": {"Ge": 5.44, "Mg": 1.81}, "method": "Learned potentials made this structure. NEP89 quenched the two films, and PET-MAD relaxed them, and then, with every mass set to 25 u, melted the middle of the stack at 5000 K, held it at 3200 K for 4.5 ps, cooled it to 1400 K in 9 ps and then to 100 K, and relaxed it. r²SCAN at 500 eV (PAW, Γ point, dipole correction) then relaxed it for up to 12 steps, towards 0.12 eV/Å. Atoms tagged 0 stayed where the potentials put them, and those tagged 2 moved as one body. The undoped stacks' and crystalline oxides' values were calculated beforehand in the DFT code, with the same PAW files. A threshold shift is the vacuum step of a blank, which is the same stack with a layer of HfO₂, less this stack's.", "check_against_measurements": "This method missed its check: for six elements, differences between mean shifts were 0.32 V off, where 0.25 was allowed and predicting no change gives 0.44. That supports a large change's direction, and not its size. The other quantities are unchecked. No measured shift was compared for Ge.", "limits": "There is no silicon channel, gate metal or fixed charge, and the layer was put at the interface by hand. The potentials have no explicit long-range electrostatics. PET-MAD's energies favour large dipoles more than r²SCAN's do, so it probably exaggerates differences between layers. The slab's free faces can set its gap. The melt's height is fixed by an assumed volume for each oxide, which the added thickness mostly repeats.", "note": "This is one small glass. Its step scatters from glass to glass by 0.6 to 1.2 V, depending on the layer, so only the mean of many is a prediction. A state's shares are as the DFT code divides it among the atoms, and another division would give other shares.", "zero_of_the_shifts": "The blank only adds HfO₂ to HfO₂, which should shift nothing, yet its vacuum step lies 0.26 ± 0.05 V from that of the stack with no layer, for an unknown cause. So the zero of these shifts is unsure by about that much, and those from the blank were mostly more negative than the measured ones. This layer's mean shift is negative from the blank and positive from the stack with no layer, so the calculation doesn't show which way it moves a threshold.", "threshold_shift_of_all_cells_V": {"mean": -0.193, "standard_error": 0.07, "cells": 127, "mean_from_the_stack_with_no_layer": 0.063}, "r2SCAN": {"vacuum_step_hafnia_less_silica_eV": -3.227, "slab_gap_eV": 0.341, "highest_filled_state_shares": {"O": 0.94, "Si": 0.06, "Hf": 0.0, "Ge": 0.0, "Mg": 0.0}, "lowest_empty_state_shares": {"O": 0.58, "Si": 0.02, "Hf": 0.06, "Ge": 0.33, "Mg": 0.01}, "threshold_shift_V": 1.931, "largest_force_left_eV_per_angstrom": 0.103, "dopants": {"Ge": {"effective_coordination_number": 3.8, "oxygen_bond_angstrom": 1.749, "share_of_its_oxygens_on_Si": 0.5, "share_of_its_oxygens_on_Hf": 0.35}, "Mg": {"effective_coordination_number": 4.37, "oxygen_bond_angstrom": 1.992, "share_of_its_oxygens_on_Si": 0.44, "share_of_its_oxygens_on_Hf": 0.67}}, "Si_O_Si_bridges": 40, "oxygens_on_one_Si": 16, "O_O_bonds": 0}, "structure_from_the_learned_potentials": {"cell_angstrom": [10.5, 10.5, 29.0], "elements": "O O Si O O O O Si O O O Si O O O Si O Si Si O O O O O O O Si O Si Si O O O Si O O Si O Si O Si O O O O Si O O Si O Si O O O O Si O O Si O O Si Si O O Si Si O Si Si O O O O Hf O O O O O O O O O Hf Hf O Hf Hf O O Hf O Hf O O O Hf O Hf Hf O O O O O O Hf Hf O O O Hf Hf O O Hf O Hf O O Hf O O O Hf O O O O Hf Hf O Hf O O O Hf O O O O Hf Hf O Ge Ge O Ge O O Mg O O O O Mg Ge O Ge O O O O Ge O", "tags": "1000100110000110010010110010011010101111100110011111001110000100111100112212111222122212111221121121212122212211121212112222122111122211211121211111111111111111111111", "positions_angstrom": [[6.422, 9.044, 9.874], [10.329, 9.98, 5.582], [3.38, 1.358, 6.285], [6.757, 5.049, 8.478], [0.753, 9.366, 10.058], [6.169, 8.656, 5.781], [4.841, 9.188, 7.964], [4.508, 6.72, 16.432], [4.563, 4.698, 13.429], [3.032, 5.545, 5.356], [8.821, 7.913, 5.658], [7.364, 7.682, 6.325], [7.902, 3.769, 6.51], [8.361, 7.873, 10.806], [3.186, 1.868, 10.425], [0.332, 0.782, 6.4], [10.494, 8.426, 7.69], [4.256, 2.094, 9.227], [10.331, 9.633, 8.779], [9.469, 2.91, 8.506], [9.062, 4.015, 10.891], [4.723, 3.605, 9.106], [4.556, 6.331, 9.347], [5.436, 0.972, 9.375], [10.488, 4.592, 6.802], [1.016, 7.548, 5.391], [10.206, 3.5, 9.829], [3.54, 8.05, 6.019], [9.413, 3.357, 6.945], [7.289, 5.536, 16.158], [9.901, 5.745, 12.576], [0.295, 0.471, 8.003], [0.597, 2.425, 10.662], [10.304, 8.426, 6.06], [4.958, 7.045, 17.972], [1.853, 0.997, 5.964], [0.635, 9.626, 11.643], [5.95, 6.379, 15.75], [5.292, 9.526, 12.354], [6.1, 2.738, 12.935], [1.93, 1.885, 11.414], [9.912, 2.078, 6.078], [6.963, 6.157, 6.021], [5.822, 4.652, 11.015], [0.75, 4.651, 9.285], [3.625, 4.202, 6.123], [1.872, 6.428, 7.522], [3.691, 8.097, 16.121], [7.795, 8.501, 9.357], [4.443, 9.774, 10.98], [5.417, 5.035, 9.469], [1.551, 0.408, 12.019], [3.558, 1.579, 7.892], [3.666, 2.724, 5.433], [4.957, 0.258, 13.671], [5.149, 9.867, 9.445], [4.841, 8.301, 13.232], [4.324, 0.111, 5.818], [2.386, 6.914, 6.038], [5.187, 4.408, 6.49], [7.48, 7.823, 7.924], [8.32, 8.856, 12.147], [4.714, 9.126, 6.362], [2.556, 3.998, 7.346], [9.582, 9.891, 12.058], [8.846, 4.534, 12.41], [5.904, 4.353, 12.551], [2.399, 2.807, 12.675], [6.7, 4.818, 6.867], [1.29, 4.928, 7.758], [1.124, 8.25, 12.372], [8.775, 9.769, 9.13], [6.491, 5.715, 23.579], [1.241, 8.469, 21.819], [3.06, 3.48, 16.784], [1.233, 5.741, 21.627], [10.076, 7.131, 19.664], [3.359, 1.866, 19.393], [9.102, 3.258, 13.445], [4.745, 8.471, 21.807], [4.743, 0.496, 21.622], [6.491, 0.465, 23.575], [1.233, 7.369, 17.729], [2.988, 5.716, 23.573], [9.994, 9.589, 22.116], [8.239, 1.752, 23.212], [4.286, 2.471, 15.408], [8.24, 7.0, 23.209], [1.627, 0.905, 19.425], [2.91, 4.671, 20.011], [9.743, 2.932, 16.096], [4.741, 1.753, 23.206], [4.74, 3.219, 21.816], [4.88, 0.67, 19.544], [6.462, 4.586, 19.994], [9.991, 8.153, 23.644], [1.354, 9.911, 18.064], [8.417, 0.945, 19.609], [6.489, 8.156, 23.631], [4.62, 5.695, 19.562], [4.741, 7.006, 23.2], [8.631, 6.208, 15.613], [6.489, 2.906, 23.64], [6.507, 1.916, 19.913], [1.237, 3.216, 21.816], [9.988, 5.712, 23.579], [8.247, 8.466, 21.818], [10.09, 8.648, 18.201], [9.986, 4.335, 22.109], [9.987, 2.904, 23.636], [1.224, 4.757, 17.683], [9.93, 4.6, 19.674], [8.241, 6.13, 19.532], [2.987, 4.337, 22.109], [9.777, 9.839, 19.859], [2.994, 8.155, 23.63], [2.937, 8.623, 18.261], [9.994, 0.463, 23.588], [10.333, 3.232, 18.028], [2.991, 7.124, 19.589], [2.988, 2.905, 23.636], [2.994, 9.588, 22.105], [8.246, 0.49, 21.631], [4.742, 5.74, 21.623], [8.101, 10.407, 17.842], [1.239, 1.752, 23.208], [2.995, 0.464, 23.573], [2.063, 4.106, 15.063], [8.239, 7.678, 18.102], [6.628, 9.848, 19.968], [6.501, 3.294, 18.417], [6.491, 4.337, 22.11], [8.237, 3.212, 21.816], [1.238, 7.002, 23.208], [5.795, 1.49, 17.517], [1.607, 2.246, 17.618], [8.238, 5.74, 21.627], [1.257, 5.924, 19.436], [7.48, 5.181, 17.755], [2.998, 9.856, 19.997], [1.236, 0.494, 21.627], [4.703, 9.654, 18.19], [6.497, 9.588, 22.105], [6.465, 8.536, 18.461], [2.218, 5.696, 12.684], [8.432, 2.968, 15.015], [6.927, 0.454, 16.642], [8.353, 2.574, 18.244], [9.387, 7.679, 15.015], [9.716, 8.87, 16.179], [8.565, 8.022, 13.535], [4.833, 9.13, 14.925], [0.526, 6.949, 14.695], [4.656, 4.12, 18.034], [7.215, 1.481, 15.124], [3.416, 5.576, 16.388], [1.501, 6.04, 16.166], [0.827, 6.654, 12.951], [10.32, 1.852, 19.551], [2.839, 4.273, 13.491], [7.364, 5.036, 12.898], [6.933, 9.682, 12.299], [6.46, 7.106, 19.871], [6.355, 9.399, 16.168], [5.426, 1.846, 14.25], [7.108, 4.016, 15.565]]}, "structure_after_r2SCAN": {"cell_angstrom": [10.5, 10.5, 29.0], "elements": "O O Si O O O O Si O O O Si O O O Si O Si Si O O O O O O O Si O Si Si O O O Si O O Si O Si O Si O O O O Si O O Si O Si O O O O Si O O Si O O Si Si O O Si Si O Si Si O O O O Hf O O O O O O O O O Hf Hf O Hf Hf O O Hf O Hf O O O Hf O Hf Hf O O O O O O Hf Hf O O O Hf Hf O O Hf O Hf O O Hf O O O Hf O O O O Hf Hf O Hf O O O Hf O O O O Hf Hf O Ge Ge O Ge O O Mg O O O O Mg Ge O Ge O O O O Ge O", "tags": "1000100110000110010010110010011010101111100110011111001110000100111100112212111222122212111221121121212122212211121212112222122111122211211121211111111111111111111111", "positions_angstrom": [[6.442, 9.019, 9.887], [10.329, 9.98, 5.582], [3.38, 1.358, 6.285], [6.757, 5.049, 8.478], [0.802, 9.367, 10.018], [6.169, 8.656, 5.781], [4.841, 9.188, 7.964], [4.822, 6.619, 16.25], [4.719, 4.624, 13.405], [3.032, 5.545, 5.356], [8.821, 7.913, 5.658], [7.364, 7.682, 6.325], [7.902, 3.769, 6.51], [8.411, 7.825, 10.774], [3.245, 1.822, 10.405], [0.332, 0.782, 6.4], [10.494, 8.426, 7.69], [4.302, 2.089, 9.2], [10.331, 9.633, 8.779], [9.469, 2.91, 8.506], [9.099, 4.02, 10.826], [4.723, 3.605, 9.106], [4.506, 6.334, 9.301], [5.487, 0.963, 9.335], [10.488, 4.592, 6.802], [1.016, 7.548, 5.391], [10.25, 3.483, 9.799], [3.54, 8.05, 6.019], [9.413, 3.357, 6.945], [7.577, 5.42, 15.986], [10.027, 5.738, 12.487], [0.295, 0.471, 8.003], [0.643, 2.413, 10.646], [10.304, 8.426, 6.06], [5.326, 6.934, 17.777], [1.853, 0.997, 5.964], [0.723, 9.603, 11.599], [6.248, 6.258, 15.549], [5.409, 9.458, 12.246], [6.25, 2.702, 12.778], [1.984, 1.855, 11.37], [9.912, 2.078, 6.078], [6.963, 6.157, 6.021], [5.894, 4.713, 10.964], [0.777, 4.646, 9.287], [3.625, 4.202, 6.123], [1.872, 6.428, 7.522], [3.997, 7.999, 15.977], [7.812, 8.478, 9.35], [4.477, 9.78, 10.95], [5.386, 5.08, 9.421], [1.613, 0.388, 11.997], [3.558, 1.579, 7.892], [3.666, 2.724, 5.433], [5.102, 0.198, 13.581], [5.185, 9.861, 9.416], [5.0, 8.219, 13.123], [4.324, 0.111, 5.818], [2.386, 6.914, 6.038], [5.187, 4.408, 6.49], [7.48, 7.823, 7.924], [8.417, 8.808, 12.105], [4.714, 9.126, 6.362], [2.556, 3.998, 7.346], [9.679, 9.838, 12.051], [8.958, 4.531, 12.336], [6.034, 4.339, 12.463], [2.48, 2.751, 12.643], [6.7, 4.818, 6.867], [1.29, 4.928, 7.758], [1.241, 8.217, 12.282], [8.784, 9.763, 9.161], [6.833, 5.614, 23.375], [1.583, 8.368, 21.614], [3.343, 3.413, 16.628], [1.575, 5.641, 21.423], [10.411, 7.034, 19.486], [3.673, 1.758, 19.226], [9.298, 3.239, 13.318], [5.087, 8.37, 21.603], [5.086, 0.395, 21.418], [6.833, 0.364, 23.37], [1.545, 7.259, 17.545], [3.331, 5.616, 23.369], [10.336, 9.488, 21.912], [8.581, 1.651, 23.007], [4.532, 2.392, 15.303], [8.582, 6.9, 23.005], [1.94, 0.793, 19.218], [3.245, 4.573, 19.814], [10.033, 2.803, 15.929], [5.083, 1.653, 23.001], [5.082, 3.119, 21.612], [5.205, 0.577, 19.335], [6.802, 4.48, 19.795], [10.333, 8.053, 23.439], [1.685, 9.808, 17.856], [8.73, 0.853, 19.409], [6.831, 8.056, 23.426], [4.96, 5.589, 19.353], [5.083, 6.905, 22.996], [8.934, 6.067, 15.455], [6.831, 2.805, 23.436], [6.82, 1.826, 19.712], [1.579, 3.116, 21.612], [10.33, 5.611, 23.375], [8.589, 8.365, 21.614], [10.423, 8.546, 18.009], [10.328, 4.235, 21.905], [10.33, 2.803, 23.432], [1.526, 4.652, 17.516], [10.264, 4.499, 19.509], [8.568, 6.036, 19.341], [3.329, 4.236, 21.905], [10.116, 9.745, 19.666], [3.336, 8.055, 23.426], [3.258, 8.515, 18.05], [10.336, 0.363, 23.384], [10.65, 3.118, 17.842], [3.334, 7.017, 19.374], [3.33, 2.804, 23.432], [3.336, 9.488, 21.901], [8.588, 0.389, 21.427], [5.084, 5.64, 21.419], [8.42, 10.318, 17.642], [1.581, 1.652, 23.004], [3.337, 0.364, 23.368], [2.287, 4.097, 14.964], [8.571, 7.58, 17.932], [6.963, 9.758, 19.772], [6.824, 3.195, 18.196], [6.833, 4.236, 21.906], [8.579, 3.112, 21.612], [1.58, 6.902, 23.003], [6.122, 1.371, 17.326], [1.913, 2.134, 17.455], [8.58, 5.639, 21.423], [1.582, 5.828, 19.24], [7.779, 5.108, 17.588], [3.32, 9.747, 19.798], [1.578, 0.393, 21.423], [5.029, 9.542, 18.008], [6.839, 9.488, 21.901], [6.799, 8.436, 18.269], [2.389, 5.628, 12.506], [8.696, 2.839, 14.876], [7.244, 0.34, 16.428], [8.675, 2.482, 18.08], [9.632, 7.574, 14.858], [10.002, 8.764, 16.017], [8.659, 7.961, 13.491], [5.106, 9.064, 14.802], [0.772, 6.861, 14.54], [4.979, 4.019, 17.853], [7.503, 1.367, 14.924], [3.71, 5.5, 16.28], [1.784, 5.932, 15.972], [1.006, 6.593, 12.777], [10.64, 1.747, 19.371], [2.998, 4.229, 13.359], [7.487, 5.001, 12.878], [7.05, 9.663, 12.263], [6.795, 7.016, 19.696], [6.669, 9.274, 15.996], [5.608, 1.787, 14.081], [7.379, 3.863, 15.503]]}, "run_times": ["melt and quench of 2 cells with the learned potential PET-MAD, 64 runs (166 atoms): 1,960 to 6,501 s each on 4 vCPUs (AMD EPYC, Intel Xeon).", "r²SCAN relaxation, 128 runs (166 atoms): 92 to 930 s each on 16 vCPUs (AMD EPYC, Intel Xeon).", "HSE06 single point, 4 runs (166 atoms): 463 to 975 s each on 16 vCPUs (AMD EPYC, Intel Xeon)."]}